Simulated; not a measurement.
{"formula": "AgHg2BSe4", "space_group": "I-4", "property": "electronic permittivity and Born charges", "method": {"name": "HSE06 perturbation theory, with the ions held, on the structure from r²SCAN+rVV10", "program": "dft", "known_error": "In our tests of HSE06 on 19 crystals without moments, the electronic permittivity was typically 2% from the measured one, and at worst 35% too low."}, "notes": ["The structure's stability wasn't tested in HSE06.", "The remaining notes are on the crystal's structure and ground state.", "r²SCAN+rVV10 puts Cu's and Ag's filled d levels too high, so such a compound's gap is typically 0.6 to 1.1 eV too narrow, and can close.", "With spin–orbit coupling a gap in r²SCAN+rVV10 is usually too narrow, so it needn't be nearer the real one than the gap without."], "caution": "Some of these results are doubtful; see the notes after them.", "structure": {"cell": {"a": 5.777, "c": 11.376}, "sites": [["Ag", "2a", 0, 0, 0], ["Hg", "2b", 0, 0, 0.5], ["Hg", "2c", 0, 0.5, 0.25], ["B", "2d", 0, 0.5, 0.75], ["Se", "8g", 0.1994, 0.2916, 0.8583]], "relaxed_in": "r²SCAN+rVV10", "starting_structure": "a calculated one from the Alexandria database"}, "values": {"electronic_permittivity": null, "refractive_index": null, "principal_refractive_indices": null, "birefringence": null, "reflectance_below_the_gap": null, "electronic_polarisability_Å3_per_formula_unit": null, "electronic_permittivity_tensor": null, "born_charges_e": null}, "ground_state": {"method": "r²SCAN+rVV10", "program": "dft", "energy_above_hull_meV_per_atom": 49, "magnetic_order": "none"}, "notes_on_the_results": {"notes": ["The numbers that follow are only as calculated, and are too unsure to count as results. The response to a field didn't converge with the k-points of our usual mesh, and no finer one was run. The DFT code puts the error of ε∞ at 2.2.", "Electronic permittivity ε∞, with the ions held: 9.64 in the plane of a and b and 8.67 along c, with a mean of 9.32. Well below the gap and above the vibrations, the mean gives a refractive index of 3.053, and the birefringence is 0.162, with the lower index for a field along c.", "Born charges in e, as means over directions: Ag +1.22, Hg1 +2.81 (principal values +2.61, +2.61 and +3.22), Hg2 +2.90 (principal values +1.89, +3.41 and +3.41), B +1.56 (principal values +1.26, +1.71 and +1.71), Se −2.13 (principal values −3.08, −1.82 and −1.48).", "Where the gap without exact exchange is narrow or closed, as it is here, HSE06's electronic permittivity can be far off.", "Spin–orbit coupling closes the gap in r²SCAN+rVV10, so these values, which leave it out, may be far off."]}, "run_times": {"this_property": ["HSE06 single point (8 atoms, 4×4×4 k-mesh): 28 s on 16 vCPUs (AMD EPYC).", "HSE06 DFPT permittivity and Born charges with their ground state (8 atoms, 4×4×4 k-mesh, 8×8×8 k-mesh for the field's response in a reduced basis, 3×3×3 k-mesh for the exact exchange in that response): 20 min on 32 vCPUs (AMD EPYC).", "Together these used 11 vCPU-hours."]}}